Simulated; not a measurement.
{"formula": "C14H11N3S", "space_group": "C2", "property": "refractive index and optical absorption", "method": {"name": "r²SCAN+rVV10 by independent particles, moved to HSE06's gap, without excitons, local fields, phonons or spin–orbit coupling", "program": "dft", "known_error": "In our tests on three crystals of molecules or rare-gas atoms the refractive index was 6 to 9% too high, partly because their relaxed cells are denser than the measured ones."}, "notes": ["Local fields, which are strong in a molecule or a molecular ion, would lower the index most along its bonds, and can halve the birefringence.", "The onsets rest on HSE06's gap, which is too narrow in such crystals, and leave out excitons, which lower a real edge and so take back much of that error, or reverse it. In our two tests, that gap lay 0.3 and 0.4 eV above the measured edge of absorption.", "Coordinates of k are in the reciprocal axes of the conventional cell.", "The remaining notes are on the crystal's structure and ground state.", "In a crystal of molecules, the gap in r²SCAN+rVV10 was typically 35 to 45% narrower than by G₀W₀ in our tests."], "structure": {"cell": {"a": 20.211, "b": 5.584, "c": 11.859, "beta": 120.9}, "sites": [["C", "4c", 0.0139, 0, 0.2431], ["C", "4c", 0.0869, 0.3212, 0.8168], ["C", "4c", 0.0873, 0.386, 0.7033], ["C", "4c", 0.1076, 0.5402, 0.3095], ["C", "4c", 0.1173, 0.3321, 0.0277], ["C", "4c", 0.1161, 0.7498, 0.2542], ["C", "4c", 0.1324, 0.446, 0.936], ["C", "4c", 0.1331, 0.5787, 0.713], ["C", "4c", 0.1688, 0.3815, 0.3724], ["C", "4c", 0.1784, 0.704, 0.8309], ["C", "4c", 0.1787, 0.639, 0.9437], ["C", "4c", 0.1855, 0.7967, 0.2596], ["C", "4c", 0.2388, 0.4297, 0.3807], ["C", "4c", 0.2465, 0.6363, 0.323], ["H", "4c", 0.0465, 0.9914, 0.106], ["H", "4c", 0.0533, 0.291, 0.6119], ["H", "4c", 0.0536, 0.5042, 0.3045], ["H", "4c", 0.1329, 0.6348, 0.6253], ["H", "4c", 0.1416, 0.3703, 0.1308], ["H", "4c", 0.1615, 0.2196, 0.4151], ["H", "4c", 0.192, 0.9596, 0.2165], ["H", "4c", 0.2128, 0.8544, 0.8328], ["H", "4c", 0.2132, 0.7356, 0.0351], ["H", "4c", 0.1991, 0.1762, 0.6704], ["H", "4c", 0.2129, 0.8085, 0.5665], ["N", "4c", 0.0471, 0.1479, 0.8433], ["N", "4c", 0.0545, 0.9137, 0.1903], ["N", "4c", 0.0672, 0.1583, 0.9731], ["S", "4c", 0.0331, 0.951, 0.3948]], "relaxed_in": "r²SCAN+rVV10", "starting_structure": "a measured one from the Crystallography Open Database"}, "values": {"refractive_index_at_long_wavelengths": 1.9, "electronic_permittivity": 3.61, "refractive_index_at_589_nm": 1.98, "refractive_index_at_589_nm_by_polarisation": {"at 48° from a": 1.94, "along b": 1.95, "at 17° from c": 2.04}, "birefringence_at_long_wavelengths": 0.094, "birefringence_at_589_nm": 0.103, "abbe_number": 14, "onset_of_direct_absorption_at_1_per_μm_eV": 3.47, "onset_above_band_gap_eV": 0.12, "onset_of_direct_absorption_at_10_per_μm_eV": 3.81, "direct_absorption_at_589_nm_per_μm": 0, "efficiency_of_an_ideal_solar_cell_0.5_μm_thick_by_direct_absorption_percent": 1.3}, "ground_state": {"method": "r²SCAN+rVV10", "program": "dft", "energy_above_hull_meV_per_atom": 230, "magnetic_order": "none"}, "notes_on_the_results": {"notes": ["Every transition is moved up by 0.84 eV, which makes the least direct gap 3.42 eV, as in HSE06. The band gap in HSE06 is 3.34 eV, and without phonons nothing is absorbed between the two.", "The transition across r²SCAN+rVV10's least direct gap, at the zone-boundary point k = (1, 0, 0), is weak: its Kane energy 2|p|²/m is 0.01 eV, as a mean over polarisations. The first transition at that point whose mean Kane energy is 1 eV or more lies 1.66 eV higher.", "The polarisations' onsets lie close together: their spread, from where one reaches 1 per μm to where all do, is 0.02 eV.", "Up to 10 eV, the mean ε₂, smoothed by 0.1 eV, has 7 peaks, of which the lowest in energy and the most prominent are 3.8 at 4.3 eV, 3.3 at 5.0 eV, 3.8 at 5.7 eV and 4.1 at 6.5 eV."]}, "run_times": {"this_property": ["HSE06 single point with band energies (58 atoms, 24 k-points, bands at 4 k-points): 37 s on 32 vCPUs (AMD EPYC).", "r²SCAN+rVV10 single point with independent-particle optics (58 atoms, 36 k-points, 228 bands, k·p interpolation between the k-points): 90 s on 16 vCPUs (Intel Xeon).", "r²SCAN+rVV10 single point with independent-particle optics (58 atoms, 36 k-points, 1 k-point for the optics, 81 empty bands): 49 s on 16 vCPUs (Intel Xeon).", "Together these used 57 vCPU-minutes."]}}